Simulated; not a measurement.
{"material": "amorphous SiO₂/largely crystalline HfO₂ with an oxide layer of 50% Ga and 50% Ti", "family": "dipole layers between amorphous silica and largely crystalline hafnia", "design": {"dopant": "Ga", "codopant": "Ti", "share": 50}, "added_cations_1e14_per_cm2": {"Ga": 3.63, "Ti": 3.63}, "method": "Learned potentials made this structure. NEP89 quenched the two films, and PET-MAD relaxed them, and then, with every mass set to 25 u, melted the middle of the stack at 5000 K, held it at 3200 K for 4.5 ps, cooled it to 1400 K in 9 ps and then to 100 K, and relaxed it. r²SCAN at 500 eV (PAW, Γ point, dipole correction) then relaxed it for up to 12 steps, towards 0.12 eV/Å. Atoms tagged 0 stayed where the potentials put them, and those tagged 2 moved as one body. The undoped stacks' and crystalline oxides' values were calculated beforehand in the DFT code, with the same PAW files. A threshold shift is the vacuum step of a blank, which is the same stack with a layer of HfO₂, less this stack's.", "check_against_measurements": "This method missed its check: for six elements, differences between mean shifts were 0.32 V off, where 0.25 was allowed and predicting no change gives 0.44. That supports a large change's direction, and not its size. The other quantities are unchecked. No measured shift was compared for Ga. Measured with Ti alone, in other stacks: about +0.25 V for 1 nm of its oxide (Maeng et al., Applied Physics Letters 96, 082905, 2010).", "limits": "There is no silicon channel, gate metal or fixed charge, and the layer was put at the interface by hand. The potentials have no explicit long-range electrostatics. PET-MAD's energies favour large dipoles more than r²SCAN's do, so it probably exaggerates differences between layers. The slab's free faces can set its gap. The melt's height is fixed by an assumed volume for each oxide, which the added thickness mostly repeats.", "note": "This is one small glass. Its step scatters from glass to glass by 0.6 to 1.2 V, depending on the layer, so only the mean of many is a prediction. A state's shares are as the DFT code divides it among the atoms, and another division would give other shares.", "zero_of_the_shifts": "The blank only adds HfO₂ to HfO₂, which should shift nothing, yet its vacuum step lies 0.26 ± 0.05 V from that of the stack with no layer, for an unknown cause. So the zero of these shifts is unsure by about that much, and those from the blank were mostly more negative than the measured ones.", "threshold_shift_of_all_cells_V": {"mean": 0.102, "standard_error": 0.063, "cells": 127, "mean_from_the_stack_with_no_layer": 0.364}, "r2SCAN": {"vacuum_step_hafnia_less_silica_eV": -1.321, "slab_gap_eV": 2.965, "highest_filled_state_shares": {"O": 0.94, "Si": 0.0, "Hf": 0.05, "Ga": 0.0, "Ti": 0.01}, "lowest_empty_state_shares": {"O": 0.18, "Si": 0.01, "Hf": 0.02, "Ga": 0.01, "Ti": 0.78}, "threshold_shift_V": -0.678, "largest_force_left_eV_per_angstrom": 0.395, "dopants": {"Ga": {"effective_coordination_number": 3.99, "oxygen_bond_angstrom": 1.865, "share_of_its_oxygens_on_Si": 0.59, "share_of_its_oxygens_on_Hf": 0.41}, "Ti": {"effective_coordination_number": 4.21, "oxygen_bond_angstrom": 1.862, "share_of_its_oxygens_on_Si": 0.17, "share_of_its_oxygens_on_Hf": 0.72}}, "Si_O_Si_bridges": 43, "oxygens_on_one_Si": 10, "O_O_bonds": 0}, "HSE06_on_that_structure": {"vacuum_step_hafnia_less_silica_eV": -1.398, "slab_gap_eV": 4.311}, "structure_from_the_learned_potentials": {"cell_angstrom": [10.5, 10.5, 29.0], "elements": "O O O O Si O O Si O O O Si O O Si O O Si O O O O O O O O O O Si O Si O Si O O Si O Si O O O O Si O Si O O Si O O Si Si Si O O Si O O O O O Si Si O Si Si O Si Si Si O O O O O O O O O O O Hf Hf O Hf Hf O O O O O O O O O O O O O Hf O Hf O Hf O O O Hf O O O O Hf O O O O O Hf O Hf O Hf Hf Hf Hf Hf Hf Hf Hf O O O Hf Hf O O Hf O O O Hf O Hf O Ga O O Ti Ga Ti Ga O O O O O O Ga O O O O Ti O Ti", "tags": "1011110101001111001100110100100110001000100101010101011100000001010010011121111122212121112221212222221212111222111122121121111121221222222211121111111111111111111111", "positions_angstrom": [[1.099, 2.053, 9.882], [8.316, 8.392, 5.559], [7.268, 1.631, 12.182], [1.199, 10.117, 12.795], [0.147, 2.909, 10.876], [7.862, 7.96, 11.668], [6.318, 6.711, 5.38], [5.772, 1.969, 11.71], [1.421, 1.264, 5.634], [4.838, 6.739, 11.324], [6.534, 1.057, 6.059], [5.37, 5.598, 6.072], [4.836, 9.216, 10.425], [4.159, 4.99, 9.699], [1.746, 0.353, 14.164], [1.09, 3.92, 11.699], [9.181, 1.003, 5.7], [1.27, 0.757, 8.931], [8.803, 1.486, 14.296], [9.835, 1.989, 11.932], [0.269, 9.429, 5.835], [5.67, 9.144, 5.867], [9.956, 3.819, 15.656], [3.346, 7.448, 9.208], [2.613, 5.385, 7.675], [5.561, 3.593, 11.367], [7.86, 4.992, 8.236], [8.038, 2.604, 7.417], [4.65, 4.944, 11.243], [3.978, 0.631, 5.835], [2.709, 4.539, 6.291], [9.206, 6.247, 10.127], [3.872, 7.969, 10.647], [3.137, 3.019, 6.588], [5.168, 0.045, 8.132], [8.206, 8.943, 8.459], [1.213, 10.003, 10.001], [0.126, 0.5, 6.218], [1.202, 4.577, 5.699], [2.591, 0.856, 8.004], [4.642, 4.317, 15.259], [9.595, 8.329, 7.881], [6.825, 8.054, 6.142], [4.686, 7.035, 16.006], [2.78, 1.459, 6.503], [5.682, 1.159, 10.306], [8.992, 4.563, 5.897], [9.206, 7.115, 11.523], [10.44, 6.802, 5.906], [1.261, 5.231, 18.395], [10.389, 5.257, 6.379], [1.205, 9.195, 11.449], [3.793, 6.082, 8.516], [10.474, 8.141, 11.472], [9.508, 3.657, 9.987], [8.558, 2.234, 12.907], [3.939, 5.173, 5.403], [8.042, 10.459, 7.894], [7.034, 8.044, 7.77], [0.086, 0.824, 7.83], [4.993, 6.322, 7.473], [9.786, 8.22, 6.265], [7.77, 4.099, 6.887], [7.288, 9.425, 9.774], [9.235, 4.966, 9.106], [5.829, 10.212, 9.606], [6.305, 4.276, 6.228], [5.329, 0.082, 6.509], [7.932, 5.324, 13.494], [7.97, 1.132, 6.782], [10.423, 5.112, 8.014], [6.45, 5.863, 13.034], [4.788, 3.861, 19.99], [8.68, 0.46, 16.832], [5.812, 7.072, 23.566], [6.936, 8.655, 17.646], [2.403, 3.464, 19.953], [4.759, 2.279, 17.634], [7.128, 7.007, 19.605], [5.867, 0.131, 15.574], [8.574, 1.82, 21.803], [1.854, 8.817, 23.192], [4.44, 0.068, 22.092], [9.178, 0.087, 19.812], [9.688, 3.57, 22.092], [6.533, 5.044, 19.735], [5.852, 5.315, 21.61], [8.199, 3.794, 13.125], [5.41, 8.856, 13.319], [4.631, 6.679, 19.815], [8.253, 7.066, 23.618], [3.002, 0.068, 23.616], [3.325, 5.319, 21.804], [9.653, 5.858, 17.276], [0.561, 7.07, 23.564], [1.704, 8.932, 17.526], [5.812, 3.568, 23.567], [0.604, 8.816, 21.607], [3.002, 3.568, 23.62], [1.853, 5.318, 23.192], [8.253, 0.067, 23.616], [7.106, 8.817, 23.193], [0.755, 0.154, 15.474], [1.854, 1.816, 23.192], [4.142, 8.74, 17.818], [0.602, 5.319, 21.606], [9.655, 8.7, 17.837], [2.892, 9.25, 19.287], [4.269, 0.173, 19.964], [3.325, 1.819, 21.803], [8.576, 8.817, 21.803], [8.573, 5.319, 21.802], [8.366, 8.576, 19.425], [9.776, 3.171, 19.945], [2.283, 3.321, 16.795], [9.759, 7.265, 19.93], [8.253, 3.57, 23.619], [5.852, 1.81, 21.61], [3.044, 8.179, 15.906], [0.602, 1.809, 21.608], [2.926, 5.365, 19.551], [2.028, 1.903, 13.865], [7.105, 1.816, 23.194], [5.455, 7.152, 17.884], [1.024, 4.802, 16.342], [0.532, 7.163, 18.243], [1.034, 2.234, 19.59], [8.538, 1.897, 18.868], [4.439, 3.569, 22.096], [5.318, 1.887, 19.448], [3.002, 7.068, 23.617], [5.853, 8.816, 21.609], [7.141, 3.137, 19.642], [9.69, 0.069, 22.091], [7.105, 5.318, 23.194], [3.325, 8.818, 21.802], [0.562, 3.57, 23.562], [4.44, 7.07, 22.093], [5.812, 0.069, 23.565], [0.561, 0.068, 23.564], [2.093, 4.803, 14.522], [0.237, 10.368, 17.38], [7.885, 5.532, 15.098], [9.69, 7.069, 22.09], [4.767, 1.398, 12.844], [2.067, 3.553, 13.149], [3.133, 10.046, 14.7], [3.628, 4.769, 12.512], [3.799, 5.652, 14.246], [4.919, 10.445, 13.954], [6.907, 10.349, 16.941], [6.304, 7.628, 12.458], [9.196, 6.128, 12.828], [2.115, 7.368, 19.585], [6.715, 5.383, 17.697], [3.995, 5.289, 17.841], [1.563, 6.809, 16.332], [3.056, 7.246, 14.129], [9.217, 2.141, 15.898], [6.761, 0.731, 18.615], [10.446, 1.875, 17.824], [2.594, 8.343, 11.52], [1.565, 0.301, 19.109], [8.289, 4.868, 16.685], [8.068, 3.009, 17.139], [4.028, 3.722, 16.831]]}, "structure_after_r2SCAN": {"cell_angstrom": [10.5, 10.5, 29.0], "elements": "O O O O Si O O Si O O O Si O O Si O O Si O O O O O O O O O O Si O Si O Si O O Si O Si O O O O Si O Si O O Si O O Si Si Si O O Si O O O O O Si Si O Si Si O Si Si Si O O O O O O O O O O O Hf Hf O Hf Hf O O O O O O O O O O O O O Hf O Hf O Hf O O O Hf O O O O Hf O O O O O Hf O Hf O Hf Hf Hf Hf Hf Hf Hf Hf O O O Hf Hf O O Hf O O O Hf O Hf O Ga O O Ti Ga Ti Ga O O O O O O Ga O O O O Ti O Ti", "tags": "1011110101001111001100110100100110001000100101010101011100000001010010011121111122212121112221212222221212111222111122121121111121221222222211121111111111111111111111", "positions_angstrom": [[1.12, 2.065, 9.869], [8.316, 8.392, 5.559], [7.671, 1.716, 11.81], [1.352, 10.132, 12.719], [0.365, 3.055, 10.901], [8.031, 8.008, 11.757], [6.318, 6.711, 5.38], [6.117, 2.071, 11.553], [1.421, 1.264, 5.634], [5.046, 6.756, 11.198], [6.534, 1.057, 6.059], [5.37, 5.598, 6.072], [4.879, 9.266, 10.435], [4.22, 4.973, 9.642], [2.031, 0.44, 13.977], [1.442, 4.03, 11.59], [9.181, 1.003, 5.7], [1.27, 0.757, 8.931], [8.888, 1.448, 14.218], [10.153, 2.27, 12.112], [0.269, 9.429, 5.835], [5.67, 9.144, 5.867], [10.488, 3.791, 15.328], [3.395, 7.459, 9.202], [2.613, 5.385, 7.675], [5.921, 3.689, 11.138], [7.86, 4.992, 8.236], [8.038, 2.604, 7.417], [4.879, 4.946, 11.099], [3.978, 0.631, 5.835], [2.709, 4.539, 6.291], [9.174, 6.369, 9.971], [3.978, 7.969, 10.62], [3.137, 3.019, 6.588], [5.168, 0.045, 8.132], [8.206, 8.943, 8.459], [1.268, 9.985, 9.97], [0.126, 0.5, 6.218], [1.202, 4.577, 5.699], [2.591, 0.856, 8.004], [5.276, 4.159, 15.039], [9.595, 8.329, 7.881], [6.825, 8.054, 6.142], [5.225, 6.914, 15.644], [2.78, 1.459, 6.503], [5.802, 1.196, 10.225], [8.992, 4.563, 5.897], [9.308, 7.116, 11.415], [10.44, 6.802, 5.906], [1.807, 5.229, 18.241], [10.389, 5.257, 6.379], [1.318, 9.171, 11.405], [3.793, 6.082, 8.516], [10.602, 8.098, 11.43], [9.629, 3.773, 10.096], [8.737, 2.292, 12.879], [3.939, 5.173, 5.403], [8.042, 10.459, 7.894], [7.034, 8.044, 7.77], [0.086, 0.824, 7.83], [4.993, 6.322, 7.473], [9.786, 8.22, 6.265], [7.77, 4.099, 6.887], [7.32, 9.399, 9.792], [9.235, 4.966, 9.106], [5.88, 10.226, 9.583], [6.305, 4.276, 6.228], [5.329, 0.082, 6.509], [8.067, 5.329, 13.431], [7.97, 1.132, 6.782], [10.423, 5.112, 8.014], [6.529, 5.919, 13.117], [5.417, 3.92, 19.655], [9.177, 0.401, 16.616], [6.522, 7.13, 23.227], [7.464, 8.67, 17.387], [3.035, 3.541, 19.837], [5.297, 2.273, 17.356], [7.869, 7.002, 19.396], [6.272, 0.156, 15.409], [9.284, 1.879, 21.465], [2.564, 8.876, 22.853], [5.151, 0.127, 21.754], [9.888, 0.098, 19.393], [10.398, 3.629, 21.754], [7.174, 5.109, 19.391], [6.562, 5.374, 21.271], [8.122, 3.751, 13.264], [5.525, 8.878, 13.324], [5.348, 6.636, 19.363], [8.964, 7.125, 23.279], [3.712, 0.127, 23.278], [4.035, 5.377, 21.466], [10.243, 5.77, 17.034], [1.271, 7.129, 23.225], [2.229, 8.999, 17.168], [6.522, 3.626, 23.229], [1.314, 8.875, 21.268], [3.712, 3.626, 23.281], [2.564, 5.376, 22.853], [8.963, 0.126, 23.277], [7.816, 8.876, 22.854], [1.016, 0.463, 15.277], [2.564, 1.875, 22.853], [4.676, 8.685, 17.402], [1.312, 5.377, 21.267], [10.2, 8.616, 17.509], [3.497, 9.328, 18.892], [4.894, 0.194, 19.61], [4.035, 1.878, 21.465], [9.286, 8.876, 21.464], [9.284, 5.378, 21.463], [8.979, 8.59, 19.128], [10.449, 3.219, 19.607], [2.648, 3.144, 16.949], [10.439, 7.337, 19.646], [8.963, 3.628, 23.281], [6.562, 1.869, 21.271], [3.528, 8.113, 15.549], [1.312, 1.868, 21.269], [3.567, 5.366, 19.256], [2.444, 1.918, 13.549], [7.815, 1.875, 22.855], [6.051, 7.148, 17.475], [1.543, 4.707, 16.204], [1.146, 7.164, 17.982], [1.717, 2.404, 19.095], [9.135, 1.953, 18.595], [5.149, 3.628, 21.757], [5.923, 1.945, 19.16], [3.712, 7.126, 23.279], [6.563, 8.875, 21.271], [7.761, 3.199, 19.349], [10.401, 0.128, 21.752], [7.815, 5.377, 22.855], [4.035, 8.877, 21.464], [1.272, 3.629, 23.223], [5.15, 7.129, 21.754], [6.522, 0.128, 23.227], [1.271, 0.127, 23.225], [2.771, 4.599, 14.593], [0.706, 10.36, 17.243], [8.359, 5.774, 14.951], [10.4, 7.128, 21.752], [5.232, 1.562, 12.81], [2.489, 3.645, 13.016], [3.392, 10.084, 14.507], [3.99, 4.694, 12.414], [4.566, 5.617, 14.142], [5.238, 10.572, 13.864], [7.411, 10.392, 16.715], [6.422, 7.693, 12.404], [9.28, 5.931, 12.526], [2.807, 7.427, 19.228], [7.298, 5.437, 17.378], [4.466, 5.166, 17.458], [2.14, 6.741, 16.137], [3.503, 7.048, 13.89], [9.875, 2.024, 15.62], [7.354, 0.758, 18.399], [10.923, 1.91, 17.479], [2.7, 8.309, 11.507], [2.171, 0.402, 18.768], [8.878, 4.822, 16.382], [8.633, 2.998, 16.845], [4.425, 3.585, 16.527]]}, "run_times": ["melt and quench of 2 cells with the learned potential PET-MAD, 64 runs (166 atoms): 3,446 to 5,649 s each on 4 vCPUs (AMD EPYC).", "r²SCAN relaxation, 128 runs (166 atoms): 92 to 744 s each on 16 vCPUs (AMD EPYC, Intel Xeon).", "HSE06 single point, 4 runs (166 atoms): 446 to 1,304 s each on 16 vCPUs (AMD EPYC, Intel Xeon)."]}